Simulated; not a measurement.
{"formula": "Hf2V4Cu3C3", "space_group": "C2/c", "property": "Bader charges", "method": {"name": "r²SCAN, with Bader's analysis of the density", "program": "our DFT code", "known_error": "In our tests on over 100 crystals, our DFT code's and VASP's mean charges of an element differed by 0.01 e in the median, and by about 0.3 e at most, in perchlorates, where our DFT code's match a calculation with all the electrons."}, "notes": ["A Bader charge is not an oxidation state: in a salt it's usually smaller, and in an alloy it also counts how the atoms share the space.", "Our own script averages the atoms' charges, and gives any maximum of the density on a bond between two like atoms of a non-metal or metalloid to those atoms.", "Electrons between the atoms, as in an electride, count as an atom's unless the density has a maximum there.", "The values leave out spin–orbit coupling."], "structure": {"cell": {"a": 8.926, "b": 5.149, "c": 13.103, "beta": 103.22}, "sites": [["Hf", "8f", 0.0417, 0.0806, 0.8835], ["V", "8f", 0.1098, 0.4083, 0.0808], ["V", "8f", 0.227, 0.4201, 0.4192], ["Cu", "4e", 0, 0.4276, 0.25], ["Cu", "8f", 0.2442, 0.1592, 0.2514], ["C", "4c", 0.25, 0.25, 0], ["C", "8f", 0.085, 0.2551, 0.5]], "relaxed_in": "r²SCAN", "starting_structure": "a calculated one from the Open Quantum Materials Database"}, "values": {"mean_charges_e": {"Hf": 1.72, "V": 1.2, "Cu": -0.85, "C": -1.89}, "mean_basin_volumes_Å3": {"Hf": 13.5, "V": 9.4, "Cu": 16.2, "C": 11.1}}, "ground_state": {"method": "r²SCAN", "program": "our DFT code", "energy_above_hull_meV_per_atom": 54, "magnetic_order": "none"}, "run_times": {"this_property": ["Our DFT code, r²SCAN single point with Bader charges (24 atoms, 300 k-points): 74 s on 16 vCPUs (Intel Xeon)."]}}